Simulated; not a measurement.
{"subject": "Diffusion of one N adatom on Rh(110)", "series": ["Adatoms on Rh(110), in which the adatom changes", "N adatoms on metals' fcc (110) faces, in which the substrate's metal changes"], "substrate": "The cell has Rh₈₄ and one adatom, in 10.69 × 11.34 Å at 90°, and is 23.5 Å high. It was cut from the fcc crystal (a = 3.780 Å in PBEsol), with close-packed rows along x, and its lowest 36 atoms are held. The clean slab was relaxed in each semilocal method, also from one random shake, which found nothing lower by over 0.02 eV. No other reconstruction was tried, whatever the real face does.", "method": {"PBEsol": "Plane-wave PAW in the DFT code, with a cutoff of 510 eV (the middle of a smooth one), 3 × 3 k-points centred on Γ, Gaussian smearing of 0.15 eV extrapolated to zero, and a dipole correction. Sites and saddles were run without spin, unless a test of each found a lower magnetic state. Each site and saddle is converged to 0.03 eV/Å on DFT's own forces, and each saddle's DFT curvature along its path is negative or nearly zero, unless a doubt says otherwise. Forces had an SCF tolerance of 1e-6 eV an atom, which is looser than the default. Each energy had the default, and the program's search for lower electronic states. In a magnetic slab that search keeps the order of the slab's moments.", "r²SCAN+rVV10": "Converged in the same way at its own lattice constant (+0.2%), with a cutoff of 510 eV. PBEsol's points didn't give its barriers, so it had a search of its own, from those paths.", "RPBE": "Converged in the same way at its own lattice constant (+1.9%), with a cutoff of 510 eV. PBEsol's points didn't give its barriers, so it had a search of its own, from those paths.", "search": "The learned potential PET-MAD-S v1.6.0, corrected to this case's 16 PBEsol points, proposed the structures. From 7 unlike places it found 3 sites and traced 3 paths between sites. Exchange with the surface's atoms isn't covered. Every energy here is DFT's, but which sites a saddle joins, and the stability of each point in other directions, rest on that corrected potential.", "left_out": "The energies have no zero-point or thermal part, and no spin–orbit coupling. The cell is neutral, and the surface has no defects but those named."}, "known_errors": ["Against 87 measured barriers on flat faces, mostly of metals, r²SCAN+rVV10's median error is 26% (0.08 eV), more often too high than too low, which misses our mark of 20%. Between cases that share an adatom or a substrate and differ by over 0.1 eV, it has the right order in 169 of 186 pairs, with a mean error of 47% of the mean difference. The measurements have errors too, and those of different laboratories sometimes differ severalfold. On the 67 that all three have, the median errors are 25% in r²SCAN+rVV10, 26% in PBEsol and 19% in RPBE.", "Against 26 measured adsorption energies of metal atoms, nearly all on metals, r²SCAN+rVV10's median error is 26% (0.53 eV; always guessing the measured median gives 15%), and it binds too strongly in 21. That misses our mark of 10%.", "A harder search from other starts, begun on another potential, was made for 24 random cases of this sort. It changed none of 31 barriers by over 0.03 eV, and 2 more had a value in only one of the searches. Rearranged structures are only met by chance, and it met one over 0.1 eV below the usual search's lowest in 1 of those cases. In one its lowest site was 1.6 eV (20%) higher.", "In 15 random cases on flat metals, two more layers with a finer k-mesh and more vacuum changed barriers by a mean of 0.01 eV (2% of their mean size) and at most 0.03 eV, and adsorption energies by a mean of 0.04 eV (1% or less of their mean size) and at most 0.14 eV. In 1 case the larger cell gave no barrier. In one more the two cells' lowest sites were unlike structures, 2.8 eV apart.", "In 11 random cases on flat metals, a wider cell changed barriers by a mean of 0.01 eV (3% of their mean size) and at most 0.07 eV, and adsorption energies by a mean of 0.04 eV (1% of their mean size) and at most 0.11 eV. In one more the two cells' lowest sites were unlike structures, 1.1 eV apart."], "meanings": "An adsorption energy is from the clean slab and the free atom, and is negative where the atom binds. A barrier for hopping is the highest saddle on the lowest route that was found from the adatom's lowest site to a copy of it, less that site's energy. A structure counts as rearranged, and not as a site, if an atom of the slab has left its place, or if the adatom lies over 2 Å below where it would touch the slab from above (by covalent radii).", "doubts": ["Some of these results are doubtful; see the notes after them."], "energies_eV": {"barrier for hopping, in the easiest direction": {"PBEsol": 0.544, "r²SCAN+rVV10": 0.538, "RPBE": 0.7}, "adsorption energy": {"PBEsol": -5.877, "r²SCAN+rVV10": -5.047, "RPBE": -5.045}}, "agreement_between_methods": ["The barrier for hopping spans 0.162 eV among these 3 methods, or 27% of their mean size.", "The adsorption energy spans 0.832 eV among these 3 methods, or 16% of their mean size.", "They agree on the sign of each energy that more than one of them gives."], "rates_per_second": {"about": "At 25, 100, 250 and 400 °C, for crossing one copy of that saddle from the site that its barrier counts from, by transition-state theory with no tunnelling or recrossing. Every method takes PBEsol's prefactors, which treat the adatom alone, on a held slab, as a quantum harmonic oscillator. The prefactors haven't been checked against measurements, and an error of 0.1 eV in a barrier changes a rate 49-fold at 25 °C and 5.6-fold at 400 °C.", "hopping, in the easiest direction": {"prefactor": "1.7e13, 1.6e13, 1.5e13, 1.5e13 (from vibrations of 12.0, 13.9 and 16.6 THz at the site, and 11.6 and 16.9 THz across the saddle)", "PBEsol": "1.1e4, 7.2e5, 8.7e7, 1.2e9", "r²SCAN+rVV10": "1.4e4, 8.7e5, 9.9e7, 1.4e9", "RPBE": "2.5e1, 5.7e3, 2.7e6, 8.5e7", "fastest_over_slowest": "5.5e2, 1.5e2, 36, 16"}}, "routes_in_PBEsol": {"barrier for hopping, in the easiest direction": "Routes of this height span the whole plane. On the corrected potential one of them has 2 moves, of 1.7 and 1.7 Å, and advances by (-2.7, 0.0) Å."}, "sites_and_saddles_in_PBEsol": {"lowest site": {"place": "a long bridge, in the trough", "nearest_neighbours_A": "2 Rh at 1.94, 2 Rh at 1.97", "height_over_the_clean_slab's_outermost_atom_A": 0.2, "most_displaced_atom_of_the_slab": "Rh, by 0.09 Å", "adatom's_Bader_charge_e": -0.75, "adatom's_Hirshfeld_moment_muB": 0.0, "change_in_the_work_function_eV": 0.03, "atoms_around_the_adatom_A": "N 0.00 0.00 0.00; Rh 0.00 1.94 -0.12; Rh 0.00 -1.94 -0.12; Rh -1.39 0.00 -1.39; Rh 1.39 0.00 -1.39; Rh -2.73 1.95 -0.18; Rh 2.73 1.95 -0.18; Rh 2.73 -1.95 -0.18; Rh -2.73 -1.95 -0.18; Rh 0.00 1.92 -2.79; Rh 0.00 -1.92 -2.79"}, "saddle of the hop": {"energy_over_the_lowest_site_eV": 0.544, "place": "0.4 Å from a hollow of the trough", "nearest_neighbours_A": "1 Rh at 1.91, 1 Rh at 1.93, 1 Rh at 2.27", "height_over_the_clean_slab's_outermost_atom_A": 0.59, "most_displaced_atom_of_the_slab": "Rh, by 0.17 Å", "adatom's_Bader_charge_e": -0.74, "adatom's_Hirshfeld_moment_muB": 0.0, "change_in_the_work_function_eV": 0.07, "adatom's_rough_share_of_the_motion_along_the_path": 0.78, "atoms_around_the_adatom_A": "N 0.00 0.00 0.00; Rh -0.36 0.26 -1.86; Rh 1.02 -1.55 -0.53; Rh 0.95 2.00 -0.52; Rh -1.63 -1.55 -0.53; Rh -1.72 2.15 -0.58; Rh 2.40 0.25 -1.83; Rh -3.05 0.26 -1.81; Rh 1.03 -1.66 -3.18; Rh -1.67 -1.63 -3.16; Rh -0.31 -3.51 -1.77; Rh 1.01 2.13 -3.16; Rh 3.69 -1.64 -0.60; Rh -1.67 2.13 -3.17"}, "other site 1": {"energy_over_the_lowest_site_eV": 0.005, "place": "a short bridge, on a row", "nearest_neighbours_A": "2 Rh at 1.79", "height_over_the_clean_slab's_outermost_atom_A": 1.23, "most_displaced_atom_of_the_slab": "Rh, by 0.10 Å", "adatom's_Bader_charge_e": -0.59, "adatom's_Hirshfeld_moment_muB": 0.0, "change_in_the_work_function_eV": 0.19, "atoms_around_the_adatom_A": "N 0.00 0.00 0.00; Rh 1.38 0.00 -1.14; Rh -1.38 0.00 -1.14; Rh 0.00 -1.92 -2.46; Rh 0.00 1.92 -2.46; Rh -1.33 0.00 -3.77; Rh 1.33 0.00 -3.77; Rh -2.67 -1.90 -2.41; Rh -2.67 1.90 -2.41; Rh 2.67 1.90 -2.41; Rh 2.67 -1.90 -2.41"}, "other site 2": {"energy_over_the_lowest_site_eV": 0.227, "place": "0.8 Å from a hollow of the trough", "nearest_neighbours_A": "2 Rh at 1.87, 1 Rh at 1.98", "height_over_the_clean_slab's_outermost_atom_A": 0.72, "most_displaced_atom_of_the_slab": "Rh, by 0.13 Å", "adatom's_Bader_charge_e": -0.69, "adatom's_Hirshfeld_moment_muB": 0.0, "change_in_the_work_function_eV": 0.09, "atoms_around_the_adatom_A": "N 0.00 0.00 0.00; Rh -1.40 1.06 -0.66; Rh 1.40 1.06 -0.66; Rh 0.00 -0.85 -1.79; Rh 1.37 -2.78 -0.70; Rh -1.37 -2.78 -0.70; Rh 2.72 -0.85 -1.93; Rh -2.72 -0.85 -1.93; Rh 0.00 2.98 -1.96; Rh 1.34 1.07 -3.29; Rh -1.34 1.07 -3.29"}}, "in_the_other_searches": {"r²SCAN+rVV10": {"lowest site": {"place": "a short bridge, on a row", "nearest_neighbours_A": "2 Rh at 1.79", "size_of_the_adatom's_moment_muB": 0.05}, "saddle of the easiest hop": {"place": "0.4 Å from a hollow of the trough", "nearest_neighbours_A": "1 Rh at 1.91, 1 Rh at 1.93, 1 Rh at 2.27", "size_of_the_adatom's_moment_muB": 0.04}}, "RPBE": {"lowest site": {"place": "a short bridge, on a row", "nearest_neighbours_A": "2 Rh at 1.80", "size_of_the_adatom's_moment_muB": 0.0}, "saddle of the easiest hop": {"place": "0.5 Å from a hollow of the trough", "nearest_neighbours_A": "2 Rh at 1.93", "size_of_the_adatom's_moment_muB": 0.0}}}, "clean_surface": {"work_function_eV": {"PBEsol": 4.78, "r²SCAN+rVV10": 4.71, "RPBE": 4.5}, "top_layer's_d_band_centre_from_the_Fermi_level_eV": {"PBEsol": {"Rh": -1.75}}, "largest_Hirshfeld_moment_of_an_atom_muB": {"PBEsol": 0.0, "r²SCAN+rVV10": 0.97, "RPBE": 0.0}}, "free_atom": {"moment_muB": {"PBEsol": 3.0, "r²SCAN+rVV10": 3.0, "RPBE": 3.0}}, "notes_on_the_results": {"doubts": ["The clean slab is magnetic in r²SCAN+rVV10 (up to 0.97 μB on an atom), but not in PBEsol and RPBE. That magnetism may be an error of the functional, which its values then carry."]}, "run_times": ["r²SCAN+rVV10 relaxation of a bulk metal in the DFT code (1 atoms): 9 s on 8 vCPUs (AMD EPYC).", "r²SCAN+rVV10 relaxation of a clean slab (84 atoms): 2,043 s on 16 vCPUs (AMD EPYC).", "PBEsol relaxation of a bulk metal in the DFT code (1 atoms): 8 s on 8 vCPUs (AMD EPYC).", "PBEsol relaxation of a clean slab, 2 runs (84 atoms): 88 to 456 s each on 16 vCPUs (AMD EPYC).", "search for sites and paths on the learned potential PET-MAD-S v1.6.0 (85 atoms): 190 s on 8 vCPUs (AMD EPYC).", "PBEsol single points that steer the search in the DFT code, 2 runs (85 atoms): 17 s each on one H100.", "search for sites and paths on the learned potential PET-MAD-S v1.6.0, corrected to the DFT points so far, 7 runs (85 atoms): 232 to 571 s each on 8 vCPUs (AMD EPYC, Intel Xeon).", "PBEsol points that settle a minimum, and its search for lower states, in the DFT code, 3 runs (85 atoms): 41 to 59 s each on one H100.", "PBEsol points that settle a saddle, and its search for lower states, in the DFT code (85 atoms): 60 s on one H100.", "PBEsol single point of a clean slab, with the search for lower states, in the DFT code (84 atoms): 34 s on one H100.", "PBEsol states of a free atom in the DFT code (1 atoms): 15 s on 8 vCPUs (AMD EPYC).", "PBEsol single points for the adatom's vibrations in the DFT code, 2 runs (85 atoms): 23 to 24 s each on one H100.", "r²SCAN+rVV10 single point of a clean slab, with the search for lower states, in the DFT code (84 atoms): 1,381 s on 16 vCPUs (AMD EPYC 9755).", "r²SCAN+rVV10 states of a free atom in the DFT code (1 atoms): 41 s on 8 vCPUs (AMD EPYC).", "r²SCAN+rVV10 points that settle a minimum, and its search for lower states, in the DFT code, 3 runs (85 atoms): 46 to 75 s each on one H100.", "r²SCAN+rVV10 points that settle a saddle, and its search for lower states, in the DFT code (85 atoms): 62 s on one H100.", "r²SCAN+rVV10 single points that steer the search in the DFT code (85 atoms): 15 s on one H100.", "RPBE relaxation of a bulk metal in the DFT code (1 atoms): 8 s on 8 vCPUs (AMD EPYC).", "RPBE relaxation of a clean slab, 2 runs (84 atoms): 84 to 387 s each on 16 vCPUs (AMD EPYC).", "RPBE single point of a clean slab, with the search for lower states, in the DFT code (84 atoms): 31 s on one H100.", "RPBE states of a free atom in the DFT code (1 atoms): 16 s on 8 vCPUs (AMD EPYC).", "RPBE points that settle a minimum, and its search for lower states, in the DFT code, 3 runs (85 atoms): 45 to 48 s each on one H100.", "RPBE points that settle a saddle, and its search for lower states, in the DFT code (85 atoms): 47 s on one H100.", "RPBE single points that steer the search in the DFT code (85 atoms): 15 s on one H100."]}